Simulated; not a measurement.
{"formula": "Fe5Rh4Ir", "space_group": "P4/mmm", "property": "electric field gradients and quadrupole couplings", "method": {"name": "r²SCAN", "program": "dft", "known_error": "These runs use the DFT code's usual PAW data, as the ground state did."}, "notes": ["The gradients are for atoms at rest. Vzz is the tensor's principal value of largest size. A coupling is the size of eQVzz/h, for the isotope's tabulated quadrupole moment Q (Stone, IAEA, INDC(NDS)-0833, 2021). A site's number counts its element's sites in the structure's order.", "Spin–orbit coupling is left out, which can move the gradients at and beside Ir. In our tests it moved some heavy elements' by next to nothing, and Bi's in Bi₂Se₃ by over half.", "The gradients are those of the magnetic state, whose order, uneven filling of the orbitals or slight distortion can give a site a gradient or an asymmetry that the structure's symmetry forbids. Where it makes a site's atoms differ, the largest is given. An NQR line leaves out the hyperfine field of that order, which would split it.", "The remaining notes are on the crystal's structure and ground state.", "r²SCAN puts the magnetic metals Cr, Fe and Co too low in energy beside many of their compounds, so one that has been made can seem unstable, most of all where that element is among its competing phases.", "The magnetic orders were compared without spin–orbit coupling, which is strong on Rh and Ir, and can change which is lowest.", "r²SCAN can give a metal moments that are too large, or that the real one lacks, and can choose the wrong order."], "caution": "Some of these results are doubtful; see the notes after them.", "values": {"sites": {"Fe1": {"Vzz_1e21_V_per_m2": 0.06, "asymmetry": 0.0}, "Fe2": {"Vzz_1e21_V_per_m2": 0.22, "asymmetry": 0.0}, "Fe3": {"Vzz_1e21_V_per_m2": -0.13, "asymmetry": 0.0}, "Rh1": {"Vzz_1e21_V_per_m2": -0.08, "asymmetry": 0.0}, "Rh2": {"Vzz_1e21_V_per_m2": 0.26, "asymmetry": 0.0}, "Ir": {"Vzz_1e21_V_per_m2": 0.34, "asymmetry": 0.0, "Vzz_axis": "along c", "isotope": "191Ir", "quadrupole_coupling_size_MHz": 6.78, "highest_NQR_line_MHz": 3.39}}}, "structure": {"cell": {"a": 2.994, "c": 14.99}, "sites": [["Fe", "1a", 0, 0, 0], ["Fe", "2g", 0, 0, 0.1995], ["Fe", "2g", 0, 0, 0.3992], ["Rh", "2h", 0.5, 0.5, 0.0998], ["Rh", "2h", 0.5, 0.5, 0.2988], ["Ir", "1d", 0.5, 0.5, 0.5]], "relaxed_in": "r²SCAN", "starting_structure": "a calculated one from the Alexandria database"}, "ground_state": {"method": "r²SCAN", "program": "dft", "energy_above_hull_meV_per_atom": 12, "magnetic_order": "ferromagnetic"}, "notes_on_the_results": {"notes": ["At Ir, a coarser mesh of k-points changes the gradient by 23%.", "By Löwdin's projections in the DFT code, Ir's d orbitals hold 8.16 electrons, and dxy + dx²−y² − (dxz + dyz)/2 − dz² is −0.02, with z along the axis of Vzz. These counts move charge from anions to cations, so they compare only between sites with like neighbours, and to about 0.03 electron. A positive imbalance makes Vzz more positive, but uneven p orbitals, which aren't counted, often outweigh it.", "The gradient at Ir is less sure than the known error says.", "At Fe1, Fe2, Fe3, Rh1 and Rh2, a coarser mesh of k-points may change the gradient by up to a quarter, or by 0.04 × 10²¹ V/m² where it is small."]}, "run_times": {"this_property": ["r²SCAN single point with electric field gradients (10 atoms, 2,888 k-points, spin-polarised): 1.7 min on 16 vCPUs (Intel Xeon).", "r²SCAN single point with electric field gradients on a coarser k-mesh as a check (10 atoms, 1,350 k-points, spin-polarised): 2.1 min on 4 vCPUs (Intel Xeon).", "r²SCAN single point (10 atoms, 648 k-points, spin-polarised): 3.2 min on 4 vCPUs (Intel Xeon).", "Together these used 48 vCPU-minutes."]}}